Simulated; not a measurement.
{"film": "hydrogenated amorphous silicon carbide (SiC:H) with 42% H", "guest": "Sb", "charge": "0", "method": "Plane-wave PAW DFT in our DFT code, at Γ, in fixed periodic cells with one added atom of the guest. Many starts were proposed by a learned potential, and r²SCAN found every structure here, with a cutoff of 330 eV, coarse grids and a held total spin. Energies are single points at those structures, with a free spin and the program's search for lower electronic states, in r²SCAN, r²SCAN+rVV10 and PBEsol at 570 eV, and in HSE06 and DD-PBE0 at 510 eV. (The cutoffs are smooth, and the program's warnings quote their upper ends, 10% higher.) Another method may prefer another site, spin or path than r²SCAN's. DD-PBE0 is PBE0 with 1/ε∞ of exact exchange, here 0.24. A full shell with a wide gap was tested for a magnetic state only in r²SCAN. There is no spin–orbit coupling, and no thermal or zero-point term. A cell's highest filled and lowest empty Kohn–Sham levels are given where they lie at the guest, shifted for its images, which can put them outside the gap.", "cells": "The film is modelled by 5 periodic cells, with no surface, which were chosen from 12 for a low energy and a wide gap. Each was built from chosen groups, with no dangling bond, by Wooten, Winer and Weaire's bond switching on our own rough springs, at a chosen 1.95 g/cm³, so its chemistry is assumed, and a deposited film has more defects. The learned potential PET-MAD-S 1.6 then relaxed each, with or without a brief anneal, and kept whichever of 70 or more local disturbances lowered it, and r²SCAN+rVV10 relaxed it to zero stress. This record uses 3 of them.", "check_against_measurements": "This film and charge haven't been checked. In the method's main check, which it missed, singly charged ions' barriers in SiO₂ and As₂Se₃ were about a quarter too low. Six looser comparisons were from 56% too low to 31% too high, and four disputed or doubtful measurements were missed by factors of 2 to 9.", "known_errors": "Cells' barriers scatter by a median 21% of their mean. A missed chain leaves a barrier too high, and a missed site too low. Searched twice as hard from another seed, 11 barriers under 2.8 eV moved by a mean of 7% (37% at worst). Higher ones are usually too high: 11 moved by a mean of 12% (39% at worst), mostly downwards. The RPA, at r²SCAN's structures, differed from 113 full shells' barriers by a mean of 4%, and VASP's r²SCAN from 14 barriers by 1%. In cells four times as large, 9 barriers at charge +1 moved by a mean of 1.4%, and 3 other saddles weren't found again. Real films have rarer and deeper traps, and other defects, than a few small cells do.", "film_alone": {"atoms_in_a_cell": {"Si": 40, "C": 44, "H": 60}, "density_g_per_cm3": 1.98, "r²SCAN_permittivity_at_Γ_as_a_median_of_three_cells": {"static": 5.76, "optical": 4.25}, "gap_at_Γ_eV": {"r²SCAN": 3.09, "r²SCAN+rVV10": 3.06, "PBEsol": 2.67, "HSE06": 3.7, "DD-PBE0": 4.37}}, "definitions": "A cell's barrier is the highest top on the lowest chain of hops found that takes the guest from its lowest site to a site at least 10 Å away, and counts from the lowest site. The search, in r²SCAN, pulled the guest from the low sites in many directions, ran elastic bands between some of them, converged the saddles that mattered, and relaxed to both sides of each. The other methods were run only at the first site and r²SCAN's one or two highest tops, so they can miss their own highest. It's that atom's own barrier, with no field and no other defect. The charge is the whole cell's, and the barrier has no correction for its images. The film's strain energy is that of its atoms as they stand, with the guest taken away, over the untouched film. Its lasting change compares the last site with the first, each emptied and relaxed. Two of the film's atoms count as bonded up to 0.33 Å over their covalent radii's sum, unless both are Si, Ge, B or P and they share two or more N, O or C neighbours. A bond is listed as broken or made only if their distance also changes by over 0.5 Å, and a metal's contacts with metals, Si or Ge aren't listed.", "this_charge's_mean_energy_over_the_stablest_at_mid-gap_eV": {"r²SCAN": 0.0, "HSE06": 0.0}, "mean_barrier_eV": {"r²SCAN": 3.04, "r²SCAN+rVV10": 3.03, "PBEsol": 2.67, "HSE06": 3.08, "DD-PBE0": 3.09}, "methods_spread_percent_of_r²SCAN's": 14, "methods_agree_on_the_cells'_order": true, "rates": {"about": "log₁₀ of the rate a second of such a move, from each method's mean barrier, with an assumed prefactor of 10¹³ a second, no field, and the film and the charge unchanged. An error of 0.2 eV is 1.5 powers of ten at 400 °C.", "100 °C": {"r²SCAN": -28.1, "r²SCAN+rVV10": -27.9, "PBEsol": -23.1, "HSE06": -28.6, "DD-PBE0": -28.7, "r²SCAN's_slowest_and_fastest_cells": [-34.7, -19.5]}, "400 °C": {"r²SCAN": -9.8, "r²SCAN+rVV10": -9.7, "PBEsol": -7.0, "HSE06": -10.1, "DD-PBE0": -10.1, "r²SCAN's_slowest_and_fastest_cells": [-13.4, -5.0]}}, "by_cell": {"cell 1": {"search": "4 paths that a learned potential proposed, 229 pulls (87 of them drawing together atoms of the film that had lost a bond) and 13 bands met 146 sites and 27 converged saddles, in 14,172 force calls, of which the last 7,642 gained little or nothing.", "barrier_eV": {"r²SCAN": 3.19, "r²SCAN+rVV10": 3.22, "PBEsol": 2.7, "HSE06": 3.18, "DD-PBE0": 3.18}, "r²SCAN": {"lowest_site": {"film's_bonds_changed": {"broken": {"Si–C": 1}}, "neighbours_Å": "C 2.22, Si 2.57", "cell's_moment_μB": 1.0, "guest's_Hirshfeld_moment_μB": 0.65, "lowest_empty_level": {"over_the_film's_valence_edge_eV": 1.7, "share_on_the_guest": 0.47}, "film's_strain_energy_eV": 3.3, "atoms_within_3.6_Å_of_the_guest_xyz": "C -0.91 0.26 2.01; Si -1.98 1.46 -0.71; H 2.37 0.99 0.46; H -0.38 -0.45 2.64; H 0.86 -2.39 1.03; H -1.87 -2.32 0.30; H 2.76 -1.40 0.57; Si -2.66 -0.38 1.67; H 0.79 -0.59 -3.04; H -0.16 3.02 -1.08; H 1.22 2.74 1.19; H 1.71 2.24 -1.81; H 3.03 -0.16 -1.47; C -1.13 3.15 -0.58; H -1.59 -1.23 -2.85; C -3.31 1.03 0.58; H 1.33 -0.94 3.15; H -0.59 -3.37 -1.01"}, "highest_top": {"distance_from_the_lowest_site_Å": 8.5, "film's_bonds_changed_since_then": {"broken": {"Si–H": 1, "Si–C": 1}, "made": {"Si–C": 1}}, "neighbours_Å": "H 1.70, Si 2.53", "cell's_moment_μB": 1.0, "guest's_Hirshfeld_moment_μB": 0.39, "film's_strain_energy_eV": 6.19, "atoms_within_3.6_Å_of_the_guest_xyz": "H -0.34 1.63 0.37; H 2.24 0.62 0.80; H 0.32 0.95 -2.29; Si 0.66 -0.94 2.26; H -2.16 -1.40 0.26; H 1.06 -1.31 -1.99; H -1.43 -0.01 -2.21; C 2.50 0.86 -0.23; H 1.01 1.59 2.13; H -2.30 0.29 1.87; C 0.43 -2.72 1.78; C -2.26 -2.49 0.17; H -1.65 2.75 -1.26; C 0.29 1.85 -2.91; C 0.69 -1.68 -2.95; H 0.41 3.48 0.34; Si -1.04 -0.98 -3.25; Si -0.70 -3.46 0.53"}, "hops": [{"top_eV": 2.71, "neighbours_at_the_top_Å": "Si 2.86", "next_site_eV": 0.49, "neighbours_there_Å": "H 1.72, Si 2.54", "guest_moves_Å": 3.5, "film's_largest_move_Å": 3.8}, {"top_eV": 1.02, "neighbours_at_the_top_Å": "H 1.68, Si 2.54", "next_site_eV": 0.51, "neighbours_there_Å": "H 1.70, Si 2.56", "guest_moves_Å": 0.2, "film's_largest_move_Å": 3.1}, {"top_eV": 1.98, "neighbours_at_the_top_Å": "H 1.96, H 2.23", "next_site_eV": 0.45, "neighbours_there_Å": "H 1.71, Si 2.59", "guest_moves_Å": 2.9, "film's_largest_move_Å": 2.3}, {"top_eV": 2.02, "neighbours_at_the_top_Å": "H 1.72, H 1.80", "next_site_eV": 0.89, "neighbours_there_Å": "H 1.70, Si 2.61", "guest_moves_Å": 2.0, "film's_largest_move_Å": 2.5, "lesser_sites_passed": 2}, {"top_eV": 3.19, "neighbours_at_the_top_Å": "H 1.70, Si 2.53", "next_site_eV": 1.17, "neighbours_there_Å": "H 1.71, C 2.16, Si 2.56", "guest_moves_Å": 0.2, "film's_largest_move_Å": 1.9}, {"top_eV": 2.89, "neighbours_at_the_top_Å": "H 1.71, C 2.06, H 2.17, Si 2.78, Si 2.85", "next_site_eV": 1.31, "neighbours_there_Å": "H 1.71, C 2.14, Si 2.52", "guest_moves_Å": 3.6, "film's_largest_move_Å": 5.0}], "film's_bonds_changed_at_the_end": {"broken": {"Si–H": 1, "Si–C": 1}, "made": {"Si–C": 1}}, "lasting_change_in_the_film_eV": 1.95}}, "cell 2": {"search": "6 paths that a learned potential proposed, 303 pulls (94 of them drawing together atoms of the film that had lost a bond) and 14 bands met 184 sites and 50 converged saddles, in 17,984 force calls, of which the last 7,622 gained little or nothing.", "barrier_eV": {"r²SCAN": 3.53, "r²SCAN+rVV10": 3.47, "PBEsol": 3.3, "HSE06": 3.68, "DD-PBE0": 3.68}, "r²SCAN": {"lowest_site": {"film's_bonds_changed": {"broken": {"Si–C": 1}}, "neighbours_Å": "C 2.16, Si 2.57, Si 3.05", "cell's_moment_μB": 1.0, "guest's_Hirshfeld_moment_μB": 0.59, "film's_strain_energy_eV": 2.85, "atoms_within_3.6_Å_of_the_guest_xyz": "C -0.13 -0.21 -2.15; H 1.28 -1.91 -0.53; H -2.32 -1.04 0.03; H -2.00 1.12 -1.11; Si 2.45 0.55 0.52; H 1.28 -0.94 2.08; H -1.17 -0.49 -2.32; H 0.50 -1.02 -2.50; H -0.70 -2.58 0.89; H 0.07 2.61 1.28; H -0.24 2.78 -0.94; Si -2.06 0.09 2.24; Si 0.29 1.41 -2.97; C -0.48 0.74 3.24; Si 0.67 2.15 2.56; C 2.03 -2.68 -0.69; C 0.36 2.90 -1.84; Si -1.50 -2.33 2.13; Si -2.73 2.19 -0.39; Si 0.63 -0.79 3.39; C 2.40 1.48 2.15; C 2.98 1.70 -0.91"}, "highest_top": {"distance_from_the_lowest_site_Å": 2.8, "film's_bonds_changed_since_then": {"made": {"Si–C": 1}}, "neighbours_Å": "H 2.28", "cell's_moment_μB": 1.0, "guest's_Hirshfeld_moment_μB": 0.68, "film's_strain_energy_eV": 1.84, "atoms_within_3.6_Å_of_the_guest_xyz": "H 0.85 1.85 1.03; H 2.13 0.59 0.78; H -1.26 -0.19 -1.97; H -0.30 -2.31 1.00; H -1.67 1.46 1.30; H 2.22 -1.20 0.52; C -2.22 -0.60 -1.63; C 2.78 -0.26 0.54; H 0.54 -1.39 2.67; C -2.68 1.09 1.11; Si -0.46 -0.35 3.13; C -1.24 -2.82 0.79; C 1.45 2.74 0.78; Si -2.20 -2.30 -0.74; Si -3.18 0.72 -0.65; H -0.21 -1.46 -2.99; H -0.02 2.95 -1.60"}, "hops": [{"top_eV": 2.89, "neighbours_at_the_top_Å": "C 2.27, Si 2.64, Si 2.86", "next_site_eV": 0.16, "neighbours_there_Å": "C 2.16, Si 2.56, Si 2.59, Si 2.72", "guest_moves_Å": 2.4, "film's_largest_move_Å": 2.9, "lesser_sites_passed": 2}, {"top_eV": 3.53, "neighbours_at_the_top_Å": "H 2.28", "next_site_eV": 0.86, "neighbours_there_Å": "H 1.71, Si 2.51", "guest_moves_Å": 5.2, "film's_largest_move_Å": 2.6, "lesser_sites_passed": 3}, {"top_eV": 3.27, "neighbours_at_the_top_Å": "H 1.76, H 1.89, Si 2.64", "next_site_eV": 1.11, "neighbours_there_Å": "H 1.72, Si 2.53", "guest_moves_Å": 2.7, "film's_largest_move_Å": 2.4, "lesser_sites_passed": 3}, {"top_eV": 3.08, "neighbours_at_the_top_Å": "H 1.98, H 2.30", "next_site_eV": 0.92, "neighbours_there_Å": "H 1.71, Si 2.56", "guest_moves_Å": 3.7, "film's_largest_move_Å": 3.5, "lesser_sites_passed": 4}, {"top_eV": 2.67, "neighbours_at_the_top_Å": "H 1.70, H 2.27, Si 2.67", "next_site_eV": 0.73, "neighbours_there_Å": "H 1.71, Si 2.50", "guest_moves_Å": 1.5, "film's_largest_move_Å": 3.7, "lesser_sites_passed": 1}, {"top_eV": 2.49, "neighbours_at_the_top_Å": "H 1.97, Si 2.46", "next_site_eV": 1.3, "neighbours_there_Å": "C 2.20, H 2.20, Si 2.46", "guest_moves_Å": 1.9, "film's_largest_move_Å": 2.5, "lesser_sites_passed": 2}], "film's_bonds_changed_at_the_end": {"broken": {"Si–H": 2, "Si–C": 1}, "made": {"Si–H": 2, "Si–C": 1}}, "lasting_change_in_the_film_eV": 0.0}}, "cell 3": {"search": "10 paths that a learned potential proposed, 120 pulls (31 of them drawing together atoms of the film that had lost a bond) and 7 bands met 90 sites and 27 converged saddles, in 8,892 force calls, of which the last 3,790 gained little or nothing.", "barrier_eV": {"r²SCAN": 2.41, "r²SCAN+rVV10": 2.4, "PBEsol": 2.0, "HSE06": 2.4, "DD-PBE0": 2.4}, "r²SCAN": {"lowest_site": {"film's_bonds_changed": {"broken": {"Si–H": 1}}, "neighbours_Å": "H 1.72, Si 2.62", "cell's_moment_μB": 1.0, "guest's_Hirshfeld_moment_μB": 0.65, "highest_filled_level": {"over_the_film's_valence_edge_eV": 0.42, "share_on_the_guest": 0.44}, "lowest_empty_level": {"over_the_film's_valence_edge_eV": 1.75, "share_on_the_guest": 0.42}, "film's_strain_energy_eV": 3.74, "atoms_within_3.6_Å_of_the_guest_xyz": "H 0.72 -0.13 -1.56; H 2.23 0.76 0.27; Si 0.85 -2.41 0.57; H -2.23 -1.66 0.50; H -1.51 -1.76 -1.65; H -1.90 1.70 1.31; H -0.51 -0.15 3.02; H 2.27 -2.03 -1.30; H 0.66 -1.89 -2.76; H 1.43 3.12 0.29; C -2.65 1.24 1.96; H -0.06 3.43 -1.03; C 2.46 -2.59 -0.39"}, "highest_top": {"distance_from_the_lowest_site_Å": 5.0, "film's_bonds_changed_since_then": {"broken": {"Si–H": 1}, "made": {"Si–H": 1}}, "neighbours_Å": "H 1.71, H 1.98, Si 2.84", "cell's_moment_μB": 1.0, "guest's_Hirshfeld_moment_μB": 0.26, "highest_filled_level": {"over_the_film's_valence_edge_eV": 0.67, "share_on_the_guest": 0.21}, "lowest_empty_level": {"over_the_film's_valence_edge_eV": 1.77, "share_on_the_guest": 0.2}, "film's_strain_energy_eV": 5.43, "atoms_within_3.6_Å_of_the_guest_xyz": "H -1.13 0.92 0.90; H -0.86 0.80 -1.59; H 1.61 -1.55 -0.86; Si -2.31 -0.12 -1.50; Si 0.78 -2.49 1.10; H 1.81 1.79 1.48; H 2.70 0.67 -1.13; H -2.20 -0.37 2.07; H 1.01 2.87 0.38; C 2.15 -2.26 -0.19; H 0.31 2.56 1.95; C 1.24 2.72 1.44; H -3.04 1.79 -0.02; Si -2.37 -2.57 0.81"}, "hops": [{"top_eV": 1.81, "neighbours_at_the_top_Å": "H 2.01, H 2.25, H 2.25", "next_site_eV": 0.26, "neighbours_there_Å": "H 1.72, Si 2.55", "guest_moves_Å": 2.0, "film's_largest_move_Å": 2.3}, {"top_eV": 1.4, "neighbours_at_the_top_Å": "H 1.89", "next_site_eV": 0.26, "neighbours_there_Å": "H 1.71, Si 2.56", "guest_moves_Å": 1.8, "film's_largest_move_Å": 2.5}, {"top_eV": 2.41, "neighbours_at_the_top_Å": "H 1.71, H 1.98, Si 2.84", "next_site_eV": 0.5, "neighbours_there_Å": "H 1.71, Si 2.57", "guest_moves_Å": 4.2, "film's_largest_move_Å": 2.3, "lesser_sites_passed": 3}, {"top_eV": 1.73, "neighbours_at_the_top_Å": "H 1.96", "next_site_eV": 0.08, "neighbours_there_Å": "H 1.71, Si 2.61", "guest_moves_Å": 4.1, "film's_largest_move_Å": 2.3, "lesser_sites_passed": 1}], "film's_bonds_changed_at_the_end": "none", "lasting_change_in_the_film_eV": 0.0}}}, "doubts": ["Some of these results are doubtful; see the notes after them."], "notes_on_the_results": {"doubts": ["In cell 1 the guest leaves the film damaged, so a lower way probably exists, which may be a collective one.", "In the single step over the highest top in cell 1, one of the film's atoms moves 1.9 Å, and the guest only 0.2 Å. That may be what frees the guest, or a lower chain may avoid it."]}, "run_times": ["further relaxations at one charge, in r²SCAN at the searches' cutoff, in our DFT code, 3 runs (145 atoms): 97 to 154 s each on one H100.", "a stretch of the search for hops, in r²SCAN at the searches' cutoff, in our DFT code, 6 runs (145 atoms): 602 to 2,419 s each on one H100.", "searches for saddles and their ends with a learned potential, and not DFT, 6 runs (145 atoms): 341 to 458 s each on one shared H100.", "saddles from proposed paths, in r²SCAN at the searches' cutoff, in our DFT code, 3 runs (145 atoms): 194 to 345 s each on one H100.", "bands that could complete a lower chain, in r²SCAN at the searches' cutoff, in our DFT code, 2 runs (145 atoms): 88 to 110 s each on one H100.", "single points in r²SCAN, with the search for lower states, in our DFT code, 10 runs (144 to 145 atoms): 131 to 1,922 s each on 8 vCPUs (AMD EPYC, Intel Xeon).", "single points in r²SCAN, then r²SCAN+rVV10, then PBEsol, with the search for lower states, in our DFT code, 6 runs (145 atoms): 158 to 784 s each on 8 vCPUs (AMD EPYC, Intel Xeon).", "single points in HSE06, then DD-PBE0, with the search for lower states, in our DFT code, 6 runs (145 atoms): 23 to 50 s each on one H100.", "relaxations of the film with the guest taken out, in r²SCAN at the searches' cutoff, in our DFT code, 3 runs (144 atoms): 237 to 758 s each on 4 vCPUs (AMD EPYC 9755, Intel Xeon)."]}